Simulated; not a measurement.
{"formula": "Ta5Mo4Ni", "space_group": "P4/mmm", "property": "relaxed structure and formation energy", "method": {"name": "r²SCAN", "program": "dft", "known_error": "On magnetic metals in our tests, it missed measured formation enthalpies by 0.08 eV per atom and volumes by 2% on average. Its competing phases and elements may have used any of our builds. Put on one zero, their energies agreed within 0.13 meV per atom in nine of ten, but about one magnetic run in fifty ended in another state."}, "notes": ["A learned potential took the relaxation's first steps, and DFT finished it. No distortion of lower symmetry was looked for, except any that an order of spins or orbitals brings, so the crystal may be unstable against one.", "The values with spin–orbit coupling rest on a further run, with no atom moved and the spins started along c. All the others leave it out.", "The hull is built from a list of measured and predicted phases of these elements, in the same method. Most of those were relaxed by a learned potential and then loosely by DFT, which in a few left the potential's cell as it was.", "In our tests the cohesive energies of 22 transition metals missed by 0.4 eV per atom on average, and a compound carries its elements' errors in proportion.", "The states at the Fermi level are averaged over about 0.1 eV.", "A label such as Ta1 counts that element's sites, in the structure's order.", "The formation energy is relative to bcc Ta, bcc Mo and ferromagnetic fcc Ni.", "Our list of phases has no other structure of this formula, so none was compared."], "caution": "Some of these results are doubtful; see the notes after them.", "structure": {"cell": {"a": 3.216, "c": 15.691}, "sites": [["Ta", "1a", 0, 0, 0], ["Ta", "2g", 0, 0, 0.2051], ["Ta", "2g", 0, 0, 0.4053], ["Mo", "2h", 0.5, 0.5, 0.1023], ["Mo", "2h", 0.5, 0.5, 0.3084], ["Ni", "1d", 0.5, 0.5, 0.5]], "relaxed_in": "r²SCAN", "before_relaxation": {"source": "a calculated one from the Alexandria database", "space_group": "P4/mmm", "cell": {"a": 3.235, "c": 15.772}, "sites": [["Ta", "1a", 0, 0, 0], ["Ta", "2g", 0, 0, 0.2052], ["Ta", "2g", 0, 0, 0.4053], ["Mo", "2h", 0.5, 0.5, 0.1023], ["Mo", "2h", 0.5, 0.5, 0.3085], ["Ni", "1d", 0.5, 0.5, 0.5]]}}, "values": {"formation_energy_eV_per_atom": -0.176, "energy_above_hull_meV_per_atom": 41, "cohesive_energy_eV_per_atom": 6.87, "band_gap_eV": 0.0, "states_at_fermi_level_per_eV_per_atom": 0.67, "unenhanced_sommerfeld_coefficient_mJ_per_K2_per_mol_of_atoms": 1.58, "density_g_per_cm3": 13.79, "volume_Å3_per_atom": 16.23, "magnetic_order": "antiferromagnetic", "kind_of_order_is_decided_in_this_method": true, "net_moment_μB_per_formula_unit": 0.0, "formation_energy_with_spin_orbit_eV_per_atom": -0.183, "band_gap_with_spin_orbit_eV": 0.0, "states_at_fermi_level_with_spin_orbit_per_eV_per_atom": 0.68, "dimensions_of_bonding": 3, "is_polar": false, "nearest_neighbours_Å": {"Ta–Ni": 2.72, "Ta–Mo": 2.74}, "neighbours": {"Ta1": "8 Mo at 2.78 Å and 6 Ta at 3.22 Å", "Ta2": "8 Mo at 2.79 Å and 6 Ta (1 at 3.14 and 5 at 3.22 Å)", "Ta3": "4 Ni at 2.72 Å, 4 Mo at 2.74 Å and 6 Ta (1 at 2.97, 1 at 3.14 and 4 at 3.22 Å)", "Mo1": "8 Ta (4 at 2.78 and 4 at 2.79 Å) and 6 Mo (1 at 3.21, 4 at 3.22 and 1 at 3.23 Å)", "Mo2": "8 Ta (4 at 2.74 and 4 at 2.79 Å), 1 Ni at 3.01 Å and 5 Mo (4 at 3.22 and 1 at 3.23 Å)", "Ni": "8 Ta at 2.72 Å and 2 Mo at 3.01 Å"}, "shortest_distances_of_other_pairs_Å": {"Ni–Ni": 3.22}, "lowest_mixture_of_other_formulas": [{"formula": "TaMo", "space_group": "Pm-3m", "share_of_atoms": 0.8, "formation_energy_eV_per_atom": -0.199, "structure_is_from": "OQMD"}, {"formula": "Ta2Ni", "space_group": "I4/mcm", "share_of_atoms": 0.12, "formation_energy_eV_per_atom": -0.253, "structure_is_from": "the Materials Project"}, {"formula": "TaNi3", "space_group": "I4/mmm", "share_of_atoms": 0.08, "formation_energy_eV_per_atom": -0.341, "structure_is_from": "the Materials Project"}], "energy_above_that_mixture_meV_per_atom": 41}, "notes_on_the_results": {"notes": ["Only some starts reach its moments, and DFT often gives such a metal moments that the real one lacks, so this one's may not be real."]}, "run_times": {"relaxation_and_ground_state": ["The learned potential PET-OMat, first guess at the structure, which DFT may not use (10 atoms): 10 s on 4 vCPUs (AMD EPYC).", "r²SCAN single point, 7 runs (10 atoms): from 11 s (256 k-points, light settings) to 27 s (256 k-points, spin-polarised, light settings) on 4 vCPUs (AMD EPYC), summing to 2.3 min.", "r²SCAN single point, 6 runs (20 atoms, spin-polarised): from 14 s (128 k-points, light settings) to 25 s (256 k-points) on 16 vCPUs (AMD EPYC), summing to 1.9 min.", "r²SCAN relaxation, 3 runs: from 7 s (10 atoms, 256 k-points, 4 steps) to 60 s (20 atoms, 128 k-points, spin-polarised, 5 steps) on 16 vCPUs (AMD EPYC), summing to 78 s.", "r²SCAN single point with band energies (20 atoms, 256 k-points, bands at 91 k-points, spin-polarised): 48 s on 16 vCPUs (AMD EPYC).", "r²SCAN single point with density of states (20 atoms, 81 k-points, 648-point k-mesh for the density of states, spin-polarised): 30 s on 16 vCPUs (AMD EPYC).", "r²SCAN+SOC single point with density of states (20 atoms, 81 k-points, 648-point k-mesh for the density of states): 93 s on 16 vCPUs (AMD EPYC).", "Together these used 1.8 vCPU-hours."]}}